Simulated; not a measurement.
{"formula": "Sr2GeSe2S2", "space_group": "Ama2", "property": "spin–orbit splittings at the band edges", "method": {"name": "r²SCAN with spin–orbit coupling", "program": "dft", "known_error": "In our tests on 11 semiconductors with no atom heavier than tellurium, r²SCAN's split-off energies were typically 5% under the measured ones (in Carrier and Wei, arXiv:cond-mat/0403409), while its gaps are usually too narrow, and its spin splittings have had only one test against measurement (Sakano et al., arXiv:1205.3005)."}, "notes": ["The bands, and so the gap, were made self-consistent with spin–orbit coupling, with no atom moved.", "Coordinates of k are in the reciprocal axes of the conventional cell.", "The remaining notes are on the crystal's structure and ground state.", "The gap in r²SCAN+rVV10 is typically 20 to 30% too narrow, by our tests."], "structure": {"cell": {"a": 10.034, "b": 10.278, "c": 7.245}, "sites": [["Sr", "4a", 0, 0, 0], ["Sr", "4b", 0.25, 0.1815, 0.4553], ["Ge", "4b", 0.25, 0.2818, 0.9604], ["Se", "8c", 0.0583, 0.2917, 0.1479], ["S", "4b", 0.25, 0.0867, 0.8275], ["S", "4b", 0.25, 0.4295, 0.7341]], "relaxed_in": "r²SCAN+rVV10", "starting_structure": "a calculated one, made by putting other elements into a structure from the Materials Project or the Crystallography Open Database and relaxing it with the learned potential PET-OMat"}, "values": {"r²SCAN_gap_without_the_coupling_eV": 2.61, "r²SCAN_gap_with_the_coupling_eV": 2.54, "valence_top_at": "Γ", "conduction_bottom_at": "zone-boundary point k = (0, 1, 0)", "valence_spin_splitting_meV": 0, "valence_spin_splitting_coefficient_α_eV_Å": 0.15, "conduction_spin_splitting_meV": 0, "conduction_spin_splitting_coefficient_α_eV_Å": "under 0.05"}, "ground_state": {"method": "r²SCAN+rVV10", "program": "dft", "energy_above_hull_meV_per_atom": 0, "magnetic_order": "none"}, "notes_on_the_results": {"notes": ["Without the coupling, neither edge is a threefold level that lies clear of the other bands, so no split-off energy is given.", "Spins at the valence edge: the band's two branches lie within 1 meV of each other. Near Γ they part by 2αk, with a linear coefficient α of 0.15 eV Å along [1 0 0] and next to nothing across it. The spins keep mostly to one axis, along [0 1 0]. Their component along it makes up 98% of their squared length, with each direction of k weighted by its splitting squared. But the spin–orbit field that splits the branches keeps less to one axis than the spins do, since they follow it more fully along some axes than along others. The field's share, which is the largest α² over the sum of α² along α's three principal axes, is 95%, and counts as the overall share. Rashba's pattern makes up 64% of the spins' squared length, with the same weights.", "Spins at the conduction edge: the band's two branches lie within 1 meV of each other. Near the zone-boundary point k = (0, 1, 0) they have no splitting that is linear in k, or one with a coefficient under 0.05 eV Å. The fit gives about 0.047, which is too small to be resolved here."]}, "run_times": {"this_property": ["r²SCAN single point, 2 runs (14 atoms): 19 s (32 k-points) and 36 s (108 k-points) on 4 vCPUs (AMD EPYC).", "r²SCAN single point with band energies (14 atoms, 32 k-points, bands at 54 k-points): 17 s on 16 vCPUs (AMD EPYC).", "r²SCAN single point with band energies (14 atoms, 32 k-points, bands at 8 k-points): 20 s on 4 vCPUs (AMD EPYC).", "r²SCAN+SOC single point with band energies (14 atoms, 32 k-points, with a search for the band edges over many further k-points): 86 s on 16 vCPUs (AMD EPYC).", "Together these used 32 vCPU-minutes."]}}